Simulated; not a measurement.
{"formula": "Hf2NiSi", "space_group": "P2_1/m", "property": "optical response and colour of a metal", "method": {"name": "r²SCAN", "program": "dft", "known_error": "In our tests on 21 metals, its reflectance near 633 nm missed the measured one by 4 percentage points in the median, but by 19 to 28 in copper, TiN and AuAl₂, and in an earlier test by 38 in VN."}, "notes": ["The spectrum is that of independent particles, without local fields or spin–orbit coupling. The free electrons' damping isn't calculated, but taken as 0.1 eV. The transitions between bands are smeared by 0.1 eV, and their lifetimes, which would smooth peaks and dips, are left out.", "A reflectance is a flat surface's at normal incidence, and the colour is that of its mirror reflection in daylight. They and ε are means over polarisations. The film is free-standing and has that mean ε, and the sunlight is AM1.5G. The sphere is far smaller than the wavelength, and a value for a range is a mean over photon energy.", "The lowest plasmon is taken as the first energy at which ε₁ rises through zero with an ε₂ under 2, or under 5 if that zero is sharp. The strongest peak of energy loss can lie far higher. Over 8 eV ε₁ often grazes zero, so the plasmon can be many eV wide, and another zero could have counted. Its energy hasn't been tested against measurement."], "values": {"unscreened_plasma_energy_of_free_electrons_eV": 3.6, "least_unscreened_plasma_energy_over_polarisations_eV": 2.86, "polarisation_of_plasmon_and_onset": "in the direction in which the crystal conducts best", "lowest_plasmon_eV": 18.06, "interband_onset_eV": null, "reflectance_percent": {"450 nm": 40, "550 nm": 45, "633 nm": 53, "650 nm": 54}, "permittivity_at_633_nm": {"ε1": -3.2, "ε2": 14}, "interband_ε2": {"0.5 eV": 84, "0.75 eV": 55, "1 eV": 30, "1.25 eV": 20, "1.5 eV": 19, "2 eV": 13, "3 eV": 11, "5 eV": 9.1}, "plasmonic_quality_−ε1/ε2_at_633_nm": 0.22, "colour_CIELAB": {"L*": 73, "a*": 5, "b*": 6, "C*": 8}, "sunlight_absorbed_by_an_opaque_piece_percent": 45, "daylight_through_a_10_nm_film_percent": 36, "width_of_hyperbolic_range_eV": 0.0, "absorption_of_a_small_sphere_in_water_um2_per_um3": {"400 to 700 nm": 19, "700 to 1350 nm": 6.4}, "mean_interband_ε2_from_800_to_2500_nm": 38}, "structure": {"cell": {"a": 5.275, "b": 3.63, "c": 7.472, "beta": 109.8}, "sites": [["Hf", "2e", 0.2051, 0.25, 0.4191], ["Hf", "2e", 0.726, 0.25, 0.9344], ["Ni", "2e", 0.1421, 0.25, 0.793], ["Si", "2e", 0.6388, 0.25, 0.2889]], "relaxed_in": "r²SCAN", "starting_structure": "a calculated one from the Alexandria database"}, "ground_state": {"method": "r²SCAN", "program": "dft", "energy_above_hull_meV_per_atom": 52, "magnetic_order": "none"}, "notes_on_the_results": {"notes": ["The free electrons' plasma energy is 3.60 eV (4.3 along b, 3.6 at 41° from a and 2.9 at 21° from c). The plasmon is given for light polarised in the direction in which the crystal conducts best. That polarisation's ε₁ first rises through zero at 2.22 eV, but with an ε₂ of 12 that is too damped to count as a plasmon. The lowest zero that is sharp, or has little loss, is the plasmon at 18.06 eV.", "For light polarised in the direction in which the crystal conducts best, the ε₂ of the transitions between bands is already over 1 at 0.3 eV, the lowest energy that is looked at, so no onset is given. A clear window, in which it stays under 1 just above the plasmon, is looked for only where the plasmon lies under 5 eV.", "At 633 nm, by axis, ε is −7.0 + 15i at 18° from c, −1.6 + 14i at 38° from a and −0.86 + 13i along b. Depending on the polarisation, the reflectance runs from 48 to 60%, a contrast of 12 points.", "The absorption of a small sphere of it in water has no strong, clear peak between 0.5 and 5 eV, but rises to 40 μm² per μm³ by 5 eV. The sphere's plasmon needs ε₁ near −3.5 and a small ε₂.", "From 5.67 eV to 6.80 eV, ε₁ is negative for one polarisation and positive for another, and that is the widest of several such stretches. But to count as hyperbolic it has to be larger in size than ε₂ in both, and no such range is 0.05 eV wide. Within that stretch it comes nearest at 6.20 eV, where ε is −1.3 + 8.7i at 40° from c and 2.5 + 9.1i at 20° from a."]}, "run_times": {"this_property": ["r²SCAN single point with independent-particle optics (8 atoms, 420 k-points, 210-point k-mesh for the optics, 147 bands, k·p interpolation between the k-points): 2.8 min on 4 vCPUs (AMD EPYC)."]}}